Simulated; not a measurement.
{"material": "amorphous SiO₂/largely crystalline HfO₂ with an oxide layer of 50% Ca and 50% Na", "family": "dipole layers between amorphous silica and largely crystalline hafnia", "design": {"dopant": "Na", "codopant": "Ca", "share": 50}, "added_cations_1e14_per_cm2": {"Ca": 3.63, "Na": 3.63}, "method": "Learned potentials made this structure. NEP89 quenched the two films, and PET-MAD relaxed them, and then, with every mass set to 25 u, melted the middle of the stack at 5000 K, held it at 3200 K for 4.5 ps, cooled it to 1400 K in 9 ps and then to 100 K, and relaxed it. r²SCAN at 500 eV (PAW, Γ point, dipole correction) then relaxed it for up to 12 steps, towards 0.12 eV/Å. Atoms tagged 0 stayed where the potentials put them, and those tagged 2 moved as one body. The undoped stacks' and crystalline oxides' values were calculated beforehand in the DFT code, with the same PAW files. A threshold shift is the vacuum step of a blank, which is the same stack with a layer of HfO₂, less this stack's.", "check_against_measurements": "This method missed its check: for six elements, differences between mean shifts were 0.32 V off, where 0.25 was allowed and predicting no change gives 0.44. That supports a large change's direction, and not its size. The other quantities are unchecked. No measured shift was compared for Ca. No measured shift was compared for Na.", "limits": "There is no silicon channel, gate metal or fixed charge, and the layer was put at the interface by hand. The potentials have no explicit long-range electrostatics. PET-MAD's energies favour large dipoles more than r²SCAN's do, so it probably exaggerates differences between layers. The slab's free faces can set its gap. The melt's height is fixed by an assumed volume for each oxide, which the added thickness mostly repeats.", "note": "This is one small glass. Its step scatters from glass to glass by 0.6 to 1.2 V, depending on the layer, so only the mean of many is a prediction. A state's shares are as the DFT code divides it among the atoms, and another division would give other shares.", "zero_of_the_shifts": "The blank only adds HfO₂ to HfO₂, which should shift nothing, yet its vacuum step lies 0.26 ± 0.05 V from that of the stack with no layer, for an unknown cause. So the zero of these shifts is unsure by about that much, and those from the blank were mostly more negative than the measured ones.", "threshold_shift_of_all_cells_V": {"mean": -1.185, "standard_error": 0.087, "cells": 128, "mean_from_the_stack_with_no_layer": -0.92}, "r2SCAN": {"vacuum_step_hafnia_less_silica_eV": 0.197, "slab_gap_eV": 4.098, "highest_filled_state_shares": {"Si": 0.0, "O": 0.95, "Hf": 0.05, "Ca": 0.0, "Na": 0.0}, "lowest_empty_state_shares": {"Si": 0.21, "O": 0.71, "Hf": 0.01, "Ca": 0.02, "Na": 0.04}, "threshold_shift_V": -2.049, "largest_force_left_eV_per_angstrom": 0.37, "dopants": {"Ca": {"effective_coordination_number": 4.63, "oxygen_bond_angstrom": 2.334, "share_of_its_oxygens_on_Si": 0.47, "share_of_its_oxygens_on_Hf": 0.67}, "Na": {"effective_coordination_number": 3.88, "oxygen_bond_angstrom": 2.347, "share_of_its_oxygens_on_Si": 0.53, "share_of_its_oxygens_on_Hf": 0.65}}, "Si_O_Si_bridges": 43, "oxygens_on_one_Si": 10, "O_O_bonds": 0}, "structure_from_the_learned_potentials": {"cell_angstrom": [10.5, 10.5, 28.0], "elements": "Si Si Si O O O O O Si O O O O O O O O O Si O Si O O O Si O O O O O Si O Si O O Si Si O Si Si Si O O O Si O O O Si O O Si O Si Si O O O O O O O O Si O O O Si Si O Si Si Hf O O Hf Hf O Hf O O O O O O Hf O Hf O Hf Hf O O Hf Hf O O O O Hf O O Hf O O O O Hf Hf Hf O Hf O O O O O Hf O O O O O Hf O Hf Hf O Hf O O O Hf O Hf O O O O O Hf O O O O Ca Na Na O Ca O Na Ca O O O Ca Na", "tags": "10100011001001011011010010101011010110001111011001101101000110010101100012212221222112122222121212221112112111221111212111212122111122222121112111111111111111", "positions_angstrom": [[5.257, 9.476, 10.356], [5.356, 6.507, 5.696], [5.514, 1.614, 9.012], [4.18, 5.397, 5.535], [1.628, 4.806, 5.463], [1.114, 8.47, 7.63], [4.794, 2.322, 10.265], [5.039, 1.224, 12.698], [8.049, 5.33, 5.907], [6.78, 2.412, 8.36], [0.446, 1.772, 12.96], [6.089, 2.103, 5.844], [2.906, 4.525, 7.759], [4.088, 6.288, 12.684], [0.042, 10.028, 5.831], [0.09, 3.98, 11.55], [5.079, 3.897, 12.265], [6.75, 5.894, 5.102], [2.978, 5.572, 9.035], [7.069, 0.217, 14.051], [1.043, 8.726, 6.037], [5.579, 8.088, 9.572], [2.514, 9.02, 5.478], [9.442, 9.755, 8.164], [0.806, 1.774, 9.245], [4.476, 9.098, 7.382], [3.632, 9.47, 10.495], [7.927, 3.803, 6.416], [2.071, 10.386, 12.261], [8.487, 1.21, 6.613], [0.43, 4.537, 10.059], [2.1, 0.914, 9.709], [0.017, 8.71, 8.787], [0.671, 7.572, 13.347], [3.513, 2.834, 5.822], [2.018, 1.35, 13.104], [10.005, 2.447, 11.796], [0.571, 7.324, 5.377], [4.574, 1.642, 6.195], [4.758, 7.742, 8.216], [4.445, 2.476, 11.845], [10.186, 1.567, 10.41], [5.961, 0.155, 9.527], [2.858, 2.416, 12.177], [0.358, 5.767, 5.816], [1.106, 3.337, 9.225], [0.885, 9.163, 10.114], [5.62, 6.753, 7.278], [9.351, 6.058, 8.342], [1.552, 5.694, 9.869], [9.415, 4.948, 9.524], [4.083, 9.208, 5.801], [4.122, 5.242, 10.138], [9.764, 7.478, 14.055], [9.804, 0.37, 7.035], [9.58, 7.445, 9.173], [4.896, 7.964, 5.076], [0.142, 5.61, 7.437], [4.504, 1.344, 7.8], [8.523, 2.4, 12.292], [6.452, 5.88, 11.43], [0.369, 1.413, 7.74], [4.37, 0.25, 5.377], [4.916, 5.468, 11.59], [9.456, 5.36, 5.081], [6.038, 9.482, 11.77], [3.315, 7.041, 8.382], [2.132, 10.092, 10.637], [5.774, 10.364, 13.166], [8.207, 6.273, 7.228], [3.06, 4.377, 6.136], [7.349, 2.369, 6.824], [7.079, 8.732, 14.923], [9.897, 5.123, 22.867], [6.401, 7.93, 22.923], [7.974, 10.348, 18.645], [1.151, 9.081, 22.492], [9.899, 10.373, 22.868], [8.148, 3.831, 22.496], [2.871, 0.612, 19.218], [1.149, 7.612, 21.101], [1.148, 5.087, 20.909], [2.898, 5.124, 22.863], [2.436, 1.275, 14.631], [4.544, 1.057, 17.119], [2.899, 1.248, 21.393], [2.277, 3.475, 17.91], [8.151, 9.08, 22.496], [6.396, 2.681, 22.924], [6.398, 1.244, 21.398], [1.148, 3.832, 22.491], [8.147, 2.36, 21.11], [7.46, 3.986, 17.444], [2.9, 6.498, 21.393], [8.272, 5.121, 18.862], [4.657, 10.337, 20.91], [1.534, 8.679, 17.767], [2.9, 7.934, 22.918], [4.654, 5.088, 20.911], [4.649, 3.831, 22.494], [8.229, 1.21, 17.096], [2.745, 6.22, 19.208], [0.998, 10.394, 18.733], [8.15, 7.61, 21.107], [8.506, 8.389, 13.462], [0.939, 1.185, 17.132], [8.148, 5.084, 20.913], [3.016, 7.176, 17.306], [10.204, 7.595, 17.52], [2.966, 2.093, 16.517], [4.652, 7.612, 21.105], [9.897, 1.245, 21.396], [4.406, 8.664, 17.654], [8.374, 6.485, 17.327], [6.606, 6.899, 15.501], [2.955, 6.849, 15.375], [8.148, 10.335, 20.914], [8.2, 5.061, 15.72], [6.398, 5.122, 22.87], [9.836, 1.098, 19.247], [4.155, 3.382, 15.75], [6.583, 6.236, 19.265], [1.147, 10.337, 20.909], [9.791, 2.368, 17.385], [9.902, 7.933, 22.919], [4.773, 10.358, 18.762], [4.653, 9.081, 22.494], [1.147, 2.36, 21.102], [1.23, 4.893, 18.801], [4.762, 6.139, 17.259], [6.375, 1.083, 19.245], [9.989, 6.343, 19.275], [6.4, 6.495, 21.397], [4.65, 2.362, 21.104], [9.898, 6.496, 21.395], [6.4, 10.371, 22.872], [2.9, 10.374, 22.862], [6.861, 4.123, 14.704], [2.897, 2.684, 22.917], [7.307, 9.192, 16.802], [6.215, 7.486, 17.694], [9.922, 3.806, 18.796], [9.899, 2.683, 22.921], [1.06, 6.084, 17.164], [6.441, 9.027, 19.089], [4.775, 5.436, 14.969], [1.059, 5.337, 14.933], [9.175, 0.389, 13.548], [9.737, 3.74, 15.911], [2.882, 7.998, 13.515], [9.189, 5.916, 14.116], [7.667, 7.713, 11.271], [6.299, 2.34, 16.162], [9.671, 9.176, 18.607], [9.801, 8.033, 15.613], [5.135, 9.201, 14.12], [7.598, 4.362, 12.591], [4.604, 4.503, 18.761]]}, "structure_after_r2SCAN": {"cell_angstrom": [10.5, 10.5, 28.0], "elements": "Si Si Si O O O O O Si O O O O O O O O O Si O Si O O O Si O O O O O Si O Si O O Si Si O Si Si Si O O O Si O O O Si O O Si O Si Si O O O O O O O O Si O O O Si Si O Si Si Hf O O Hf Hf O Hf O O O O O O Hf O Hf O Hf Hf O O Hf Hf O O O O Hf O O Hf O O O O Hf Hf Hf O Hf O O O O O Hf O O O O O Hf O Hf Hf O Hf O O O Hf O Hf O O O O O Hf O O O O Ca Na Na O Ca O Na Ca O O O Ca Na", "tags": "10100011001001011011010010101011010110001111011001101101000110010101100012212221222112122222121212221112112111221111212111212122111122222121112111111111111111", "positions_angstrom": [[5.276, 9.478, 10.313], [5.356, 6.507, 5.696], [5.53, 1.582, 9.016], [4.18, 5.397, 5.535], [1.628, 4.806, 5.463], [1.114, 8.47, 7.63], [4.812, 2.203, 10.316], [5.069, 1.162, 12.781], [8.049, 5.33, 5.907], [6.78, 2.412, 8.36], [0.363, 1.652, 12.848], [6.089, 2.103, 5.844], [2.906, 4.525, 7.759], [3.88, 6.21, 12.563], [0.042, 10.028, 5.831], [0.1, 3.93, 11.538], [4.927, 3.839, 12.288], [6.75, 5.894, 5.102], [2.938, 5.57, 9.02], [7.044, -0.036, 14.1], [1.043, 8.726, 6.037], [5.59, 8.069, 9.557], [2.514, 9.02, 5.478], [9.442, 9.755, 8.164], [0.766, 1.791, 9.245], [4.476, 9.098, 7.382], [3.652, 9.519, 10.371], [7.927, 3.803, 6.416], [2.027, 10.232, 12.21], [8.487, 1.21, 6.613], [0.415, 4.531, 10.067], [2.037, 0.922, 9.733], [0.017, 8.71, 8.787], [0.439, 7.226, 13.391], [3.513, 2.834, 5.822], [1.904, 1.169, 13.055], [9.928, 2.416, 11.746], [0.571, 7.324, 5.377], [4.574, 1.642, 6.195], [4.758, 7.742, 8.216], [4.418, 2.358, 11.896], [10.07, 1.599, 10.322], [6.02, 0.11, 9.446], [2.825, 2.235, 12.202], [0.358, 5.767, 5.816], [1.096, 3.349, 9.208], [0.898, 9.118, 10.094], [5.62, 6.753, 7.278], [9.351, 6.058, 8.342], [1.511, 5.711, 9.847], [9.402, 4.946, 9.519], [4.083, 9.208, 5.801], [4.055, 5.121, 10.078], [9.468, 7.079, 13.952], [9.804, 0.37, 7.035], [9.576, 7.446, 9.153], [4.896, 7.964, 5.076], [0.142, 5.61, 7.437], [4.504, 1.344, 7.8], [8.458, 2.457, 12.27], [6.299, 5.79, 11.35], [0.369, 1.413, 7.74], [4.37, 0.25, 5.377], [4.772, 5.388, 11.546], [9.456, 5.36, 5.081], [6.026, 9.474, 11.724], [3.315, 7.041, 8.382], [2.136, 10.058, 10.589], [5.737, 10.228, 13.182], [8.207, 6.273, 7.228], [3.06, 4.377, 6.136], [7.349, 2.369, 6.824], [6.983, 8.388, 14.86], [9.56, 4.65, 22.723], [6.063, 7.457, 22.778], [7.639, 9.838, 18.537], [0.813, 8.608, 22.348], [9.562, 9.9, 22.724], [7.81, 3.358, 22.352], [2.54, 0.142, 19.069], [0.812, 7.138, 20.957], [0.81, 4.614, 20.765], [2.56, 4.651, 22.719], [2.21, 0.992, 14.587], [4.248, 0.606, 17.004], [2.562, 0.775, 21.249], [2.026, 3.076, 17.874], [7.814, 8.607, 22.352], [6.058, 2.208, 22.779], [6.061, 0.771, 21.254], [0.811, 3.358, 22.347], [7.809, 1.887, 20.966], [7.406, 3.346, 17.325], [2.562, 6.024, 21.249], [7.967, 4.676, 18.724], [4.32, 9.864, 20.766], [1.165, 8.232, 17.536], [2.562, 7.461, 22.774], [4.317, 4.615, 20.767], [4.312, 3.358, 22.349], [7.938, 0.679, 16.967], [2.389, 5.824, 19.062], [0.684, 9.909, 18.593], [7.812, 7.137, 20.963], [8.158, 7.757, 13.229], [0.642, 0.747, 17.054], [7.811, 4.611, 20.769], [2.675, 6.744, 17.165], [9.832, 7.16, 17.346], [2.696, 1.706, 16.486], [4.314, 7.139, 20.961], [9.559, 0.772, 21.252], [4.042, 8.226, 17.516], [8.126, 5.885, 17.051], [6.108, 6.736, 15.38], [2.686, 6.461, 15.232], [7.811, 9.862, 20.769], [8.183, 4.36, 15.63], [6.061, 4.648, 22.726], [9.508, 0.612, 19.119], [3.925, 2.982, 15.739], [6.293, 5.772, 19.058], [0.81, 9.864, 20.765], [9.446, 1.854, 17.385], [9.565, 7.46, 22.775], [4.449, 9.902, 18.643], [4.315, 8.608, 22.35], [0.809, 1.887, 20.958], [0.907, 4.486, 18.658], [4.404, 5.682, 17.136], [6.058, 0.621, 19.096], [9.628, 5.918, 19.109], [6.063, 6.022, 21.253], [4.312, 1.889, 20.96], [9.561, 6.023, 21.251], [6.062, 9.898, 22.728], [2.563, 9.901, 22.718], [6.678, 3.743, 14.637], [2.56, 2.21, 22.773], [7.082, 8.724, 16.793], [5.833, 7.072, 17.519], [9.659, 3.376, 18.678], [9.562, 2.21, 22.776], [0.688, 5.639, 16.966], [6.065, 8.556, 18.985], [4.542, 5.068, 14.905], [0.957, 5.098, 14.591], [8.967, 1.134, 14.134], [9.556, 2.929, 15.641], [2.677, 7.81, 13.536], [9.063, 5.454, 14.115], [7.493, 7.619, 11.116], [6.0, 1.845, 16.084], [9.365, 8.681, 18.52], [9.244, 7.763, 15.461], [4.994, 9.072, 14.032], [7.421, 4.352, 12.573], [4.212, 4.053, 18.621]]}, "run_times": ["melt and quench of 2 cells with the learned potential PET-MAD, 64 runs (158 atoms): 2,185 to 5,118 s each on 4 vCPUs (AMD EPYC, Intel Xeon).", "r²SCAN relaxation, 128 runs (158 atoms): 114 to 1,376 s each on 16 vCPUs (AMD EPYC, Intel Xeon).", "HSE06 single point, 4 runs (158 atoms): 381 to 628 s each on 16 vCPUs (AMD EPYC)."]}